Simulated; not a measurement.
{"material": "amorphous Sc₀.₉Si₀.₁O₁.₅₅ on SiGe₃", "family": "amorphous insulators on silicon, germanium and other cubic channels", "design": {"channel": "SiGe3", "host": "Sc", "guest": "Si", "share": 0.1, "nitrogen": 0}, "what": "one periodic stack of amorphous Sc₀.₉Si₀.₁O₁.₅₅ and SiGe₃(001), with two interfaces", "formula": "Sc46Ge64O95Si29", "method": "A stack is periodic, with two abrupt interfaces on SiGe₃(001), and has no native oxide, interlayer, hydrogen or fixed charge. The insulator has just enough extra anions to take the electrons of the faces' cut bonds. The channel is an unstrained, ordered cell of eight atoms, and not a random alloy. The insulator was melted and quenched between the faces by the learned potential PET-MAD, with every mass set to 25 u, under restraints that keep the channel whole, its back bonds free of anions, the anions apart and the film unpolarised. Then r²SCAN relaxed it for up to about eight steps at one k-point, with the channel's inner planes held, and lined up the two sides by the potentials at their atoms. The insulator's edges are medians over 6 cells of the glass alone, which PET-MAD quenched and r²SCAN relaxed. They are from PBE0 with 1/ε∞ of exact exchange, in one snapshot of PET-MAD's zero-point and 300 K vibrations. The channel's edges are HSE06's at r²SCAN's lattice, with the valence edge raised as spin–orbit coupling raises r²SCAN's. The code is our DFT code, but for the channel's lattice and spin–orbit shift and the glass's ε∞, which are VASP's.", "check_against_measurements": {"summary": "This method failed its check, against internal photoemission from one group on 12 channels and photoemission from seven groups on silicon. Between channels, a change in the insulator's conduction edge over the channel's valence edge was 0.68 eV off (root mean square), where 0.5 was allowed and predicting no change gives 0.70. A change of insulator was 0.69 eV off for electrons, against 0.64, and 0.87 for holes, against 0.92. Without silica, both were about twice as far off as predicting no change. Against internal photoemission, the conduction edges of insulators other than silica lay 0.5 eV too low on silicon, on average, and 0.5 eV too high on germanium. Barriers for holes were 0.7 eV too high on average, and Al₂O₃'s and HfO₂'s on silicon 0.9 to 2.3 eV too high. Nine of the alloy channels weren't compared, SiGe among them. The channel's gap, which the barrier for electrons subtracts, is unchecked, as are the density, the permittivity and the bonds.", "properties": {}}, "caveats": ["The potential feels no long-range field, and it sets where the ions near the interface end up, and so the interface's dipole. Melting eight pairs again in r²SCAN moved their mean barriers by up to 0.7 eV, and the standard errors leave that out.", "A stack has a gap if r²SCAN gives it over 0.3 eV at its one k-point. The others are averaged in, and the mean is unsound if they are the majority.", "By our own rule, a cell is partly crystallised if its cations' strongest Bragg peak is over half a perfect crystal's. Glassy ones have 0.15 to 0.4 of it, and some lie between.", "The hybrid's gaps of these glasses can miss those of real films by about 2 eV either way. Silica's is 9.9 eV against a measured 8.9 (Afanas'ev and Stesmans, 2000)."], "this_stack": {"electron_barrier_ev": 2.297, "hole_barrier_ev": 3.051, "r2scan_gap_at_one_k_point_ev": 0.244}, "mean_of_all_stacks": {"electron_barrier_ev": 2.644, "hole_barrier_ev": 2.704, "percent_with_a_gap": 80.0}, "partly_crystallised": false, "strongest_bragg_peak_of_the_cations": 0.362, "mean_atom_of_the_channel_faces": {"bonds_to_insulator_anions": 2.0, "bonds_to_insulator_cations": 0.0, "bonds_along_the_face": 0.0, "share_with_under_four_bonds": 0.062}, "largest_force_left_ev_angstrom": 0.252, "quench_ps": 13.8, "structure_from_learned_potential": {"lattice_angstrom": [[11.229, 0.0, 0.0], [0.0, 11.229, 0.0], [0.0, 0.0, 31.873]], "sites_fractional": [["Ge", 0.0462, 0.0179, 0.4438], ["Ge", 0.2444, 0.2475, 0.4272], ["Ge", 0.0211, 0.5092, 0.4403], ["Ge", 0.2447, 0.7122, 0.4466], ["Ge", 0.518, 0.0219, 0.436], ["Ge", 0.7356, 0.2273, 0.4434], ["Ge", 0.5411, 0.5069, 0.4412], ["Ge", 0.7413, 0.7469, 0.4454], ["Ge", 0.3816, 0.1237, 0.3899], ["Ge", 0.3817, 0.6095, 0.3989], ["Ge", 0.8803, 0.1114, 0.4009], ["Ge", 0.8746, 0.6249, 0.3989], ["Si", 0.1255, 0.3849, 0.3903], ["Si", 0.1442, 0.8682, 0.4003], ["Si", 0.6429, 0.3713, 0.395], ["Si", 0.6328, 0.878, 0.3958], ["Si", 0.2508, 0.9953, 0.3525], ["Si", 0.2534, 0.5028, 0.3512], ["Si", 0.7525, 1.0, 0.3534], ["Si", 0.7553, 0.5014, 0.3527], ["Ge", 0.996, 0.2489, 0.3541], ["Ge", 0.0046, 0.7536, 0.3559], ["Ge", 0.5073, 0.2576, 0.3516], ["Ge", 0.4997, 0.7507, 0.3551], ["Ge", 0.1264, 0.1236, 0.3083], ["Ge", 0.3736, 0.3764, 0.3083], ["Ge", 0.1264, 0.6236, 0.3083], ["Ge", 0.3736, 0.8764, 0.3083], ["Ge", 0.6264, 0.1236, 0.3083], ["Ge", 0.8736, 0.3764, 0.3083], ["Ge", 0.6264, 0.6236, 0.3083], ["Ge", 0.8736, 0.8764, 0.3083], ["Ge", 0.0014, 0.9986, 0.2632], ["Ge", 0.2486, 0.2514, 0.2632], ["Ge", 0.0014, 0.4986, 0.2632], ["Ge", 0.2486, 0.7514, 0.2632], ["Ge", 0.5014, 0.9986, 0.2632], ["Ge", 0.7486, 0.2514, 0.2632], ["Ge", 0.5014, 0.4986, 0.2632], ["Ge", 0.7486, 0.7514, 0.2632], ["Ge", 0.3736, 0.1236, 0.2192], ["Ge", 0.3736, 0.6236, 0.2192], ["Ge", 0.8736, 0.1236, 0.2192], ["Ge", 0.8736, 0.6236, 0.2192], ["Si", 0.1264, 0.3764, 0.2192], ["Si", 0.1264, 0.8764, 0.2192], ["Si", 0.6264, 0.3764, 0.2192], ["Si", 0.6264, 0.8764, 0.2192], ["Si", 0.2486, 0.9986, 0.1762], ["Si", 0.2486, 0.4986, 0.1762], ["Si", 0.7486, 0.9986, 0.1762], ["Si", 0.7486, 0.4986, 0.1762], ["Ge", 0.0014, 0.2514, 0.1761], ["Ge", 0.0014, 0.7514, 0.1761], ["Ge", 0.5014, 0.2514, 0.1761], ["Ge", 0.5014, 0.7514, 0.1761], ["Ge", 0.1264, 0.1236, 0.1321], ["Ge", 0.3736, 0.3764, 0.1321], ["Ge", 0.1264, 0.6236, 0.1321], ["Ge", 0.3736, 0.8764, 0.1321], ["Ge", 0.6264, 0.1236, 0.1321], ["Ge", 0.8736, 0.3764, 0.1321], ["Ge", 0.6264, 0.6236, 0.1321], ["Ge", 0.8736, 0.8764, 0.1321], ["Ge", 0.9998, 0.0022, 0.084], ["Ge", 0.2529, 0.2504, 0.0832], ["Ge", 0.9983, 0.5042, 0.0866], ["Ge", 0.2426, 0.7561, 0.0892], ["Ge", 0.5052, 0.0042, 0.0835], ["Ge", 0.7526, 0.248, 0.087], ["Ge", 0.5057, 0.495, 0.085], ["Ge", 0.7503, 0.7553, 0.0823], ["Ge", 0.3786, 0.1217, 0.0345], ["Ge", 0.3677, 0.6297, 0.0484], ["Ge", 0.8551, 0.1122, 0.0389], ["Ge", 0.8726, 0.6211, 0.0376], ["Si", 0.1306, 0.3904, 0.0433], ["Si", 0.1294, 0.8736, 0.0405], ["Si", 0.6418, 0.3745, 0.0401], ["Si", 0.6414, 0.8958, 0.0362], ["Si", 0.2702, 0.9674, 0.9943], ["Si", 0.2345, 0.5352, 0.0006], ["Si", 0.714, 0.9974, 0.9693], ["Si", 0.771, 0.4812, 0.9907], ["Ge", 0.9727, 0.2801, 0.0088], ["Ge", 0.0165, 0.7322, 0.9934], ["Ge", 0.5407, 0.2345, 0.9921], ["Ge", 0.4815, 0.7748, 0.0085], ["O", 0.5696, 0.5965, 0.7078], ["O", 0.5123, 0.1078, 0.8773], ["O", 0.7144, 0.1275, 0.7791], ["Sc", 0.7335, 0.5541, 0.8765], ["Sc", 0.9099, 0.3658, 0.5369], ["O", 0.4256, 0.2307, 0.5391], ["O", 0.2497, 0.7355, 0.7526], ["O", 0.1665, 0.6199, 0.6344], ["O", 0.6273, 0.1524, 0.572], ["Sc", 0.4839, 0.4254, 0.7122], ["O", 0.3039, 0.423, 0.5449], ["O", 0.7648, 0.2859, 0.4936], ["O", 0.1169, 0.8765, 0.6972], ["O", 0.532, 0.6933, 0.9641], ["O", 0.5205, 0.8659, 0.7228], ["O", 0.1835, 0.3744, 0.6204], ["O", 0.9844, 0.104, 0.7999], ["Sc", 0.689, 0.078, 0.8876], ["Sc", 0.1081, 0.0594, 0.8401], ["O", 0.1493, 0.5059, 0.7188], ["Sc", 0.0352, 0.0696, 0.9334], ["Sc", 0.1667, 0.5022, 0.58], ["O", 0.4907, 0.023, 0.6398], ["O", 0.0298, 0.5815, 0.7934], ["O", 0.9794, 0.6812, 0.6932], ["O", 0.1428, 0.6861, 0.8868], ["Sc", 0.9445, 0.6083, 0.6337], ["O", 0.797, 0.9786, 0.8535], ["Si", 0.845, 0.9034, 0.5991], ["Sc", 0.9603, 0.4892, 0.7278], ["Sc", 0.449, 0.5119, 0.8357], ["Sc", 0.2095, 0.3119, 0.8564], ["O", 0.8057, 0.2577, 0.6485], ["Sc", 0.9325, 0.867, 0.6941], ["O", 0.0635, 0.2016, 0.8818], ["Sc", 0.674, 0.3005, 0.8071], ["Sc", 0.7657, 0.2059, 0.7156], ["O", 0.697, 0.2471, 0.8682], ["O", 0.3511, 0.3987, 0.8789], ["Si", 0.302, 0.2901, 0.5214], ["O", 0.5719, 0.6878, 0.5512], ["O", 0.974, 0.864, 0.7656], ["O", 0.0424, 0.9938, 0.4972], ["Sc", 0.2146, 0.3665, 0.6849], ["Sc", 0.3076, 0.2056, 0.7737], ["Sc", 0.4499, 0.0797, 0.5824], ["O", 0.9302, 0.0023, 0.5772], ["Sc", 0.6102, 0.2939, 0.5342], ["O", 0.8414, 0.0197, 0.9417], ["O", 0.3975, 0.5213, 0.7584], ["O", 0.616, 0.0975, 0.7044], ["O", 0.5116, 0.9054, 0.5633], ["Sc", 0.0177, 0.5839, 0.8586], ["O", 0.55, 0.6732, 0.7944], ["O", 0.7652, 0.5648, 0.636], ["Sc", 0.6942, 0.6842, 0.6748], ["Sc", 0.369, 0.8817, 0.524], ["O", 0.0877, 0.2458, 0.6839], ["O", 0.1884, 0.0173, 0.9571], ["O", 0.3441, 0.7066, 0.6754], ["Sc", 0.101, 0.0714, 0.5489], ["Si", 0.6092, 0.8037, 0.578], ["O", 0.4344, 0.0847, 0.7798], ["O", 0.1141, 0.4406, 0.8891], ["O", 0.7589, 0.3488, 0.5702], ["O", 0.7477, 0.842, 0.5669], ["O", 0.7406, 0.8173, 0.7911], ["O", 0.9763, 0.4337, 0.4847], ["O", 0.9906, 0.4931, 0.5793], ["Sc", 0.5085, 0.5188, 0.9407], ["Sc", 0.4028, 0.0154, 0.8412], ["O", 0.1841, 0.0914, 0.7536], ["O", 0.6462, 0.1297, 0.966], ["O", 0.8909, 0.7105, 0.852], ["O", 0.6191, 0.643, 0.4481], ["O", 0.9026, 0.3161, 0.7401], ["Sc", 0.1581, 0.7045, 0.6968], ["O", 0.5731, 0.4771, 0.8836], ["O", 0.3583, 0.4793, 0.6611], ["O", 0.032, 0.2333, 0.9597], ["Sc", 0.5165, 0.2896, 0.8829], ["O", 0.5046, 0.3368, 0.8194], ["O", 0.1268, 0.1532, 0.4421], ["O", 0.8902, 0.0672, 0.7196], ["O", 0.5416, 0.9039, 0.8167], ["O", 0.2733, 0.9974, 0.556], ["O", 0.181, 0.2223, 0.5324], ["O", 0.9143, 0.8024, 0.6265], ["Sc", 0.8459, 0.0014, 0.7916], ["O", 0.2857, 0.5947, 0.8319], ["O", 0.6394, 0.3696, 0.7429], ["Si", 0.6222, 0.7837, 0.8185], ["Sc", 0.8891, 0.8589, 0.8938], ["Sc", 0.2202, 0.536, 0.777], ["Sc", 0.6646, 0.5427, 0.7637], ["Sc", 0.6216, 0.9389, 0.6689], ["O", 0.5445, 0.4263, 0.5786], ["O", 0.4131, 0.6376, 0.8965], ["O", 0.1349, 0.6214, 0.9774], ["O", 0.8801, 0.3893, 0.9757], ["O", 0.1243, 0.6167, 0.46], ["O", 0.4298, 0.962, 0.475], ["O", 0.5467, 0.3339, 0.6576], ["O", 0.3601, 0.2802, 0.7148], ["Sc", 0.2643, 0.7693, 0.8538], ["Sc", 0.514, 0.7959, 0.9111], ["O", 0.8164, 0.5977, 0.743], ["O", 0.6425, 0.734, 0.8667], ["O", 0.2717, 0.1505, 0.8385], ["O", 0.3232, 0.4959, 0.9625], ["O", 0.6072, 0.7831, 0.6295], ["Sc", 0.5733, 0.003, 0.7608], ["Sc", 0.0211, 0.1739, 0.7395], ["O", 0.314, 0.3141, 0.4708], ["O", 0.9626, 0.4577, 0.666], ["O", 0.3677, 0.2036, 0.6226], ["O", 0.3769, 0.8744, 0.9793], ["O", 0.7012, 0.5266, 0.9494], ["O", 0.5294, 0.452, 0.4931], ["Sc", 0.7983, 0.1506, 0.5951], ["Sc", 0.1598, 0.9083, 0.7575], ["Sc", 0.469, 0.5537, 0.5427], ["O", 0.6102, 0.1361, 0.4593], ["O", 0.3824, 0.8758, 0.8813], ["Sc", 0.8961, 0.7145, 0.786], ["O", 0.511, 0.3265, 0.9477], ["O", 0.0326, 0.9571, 0.8843], ["O", 0.7584, 0.8338, 0.6974], ["O", 0.3096, 0.7305, 0.4966], ["Sc", 0.998, 0.3127, 0.634], ["O", 0.8888, 0.477, 0.8848], ["Sc", 0.2559, 0.5505, 0.905], ["Sc", 0.4691, 0.1719, 0.6733], ["Sc", 0.6919, 0.402, 0.6245], ["O", 0.7656, 0.9931, 0.6298], ["Sc", 0.4348, 0.7107, 0.7347], ["O", 0.2103, 0.3548, 0.7952], ["Sc", 0.3951, 0.3653, 0.6079], ["Si", 0.3148, 0.6085, 0.6407], ["O", 0.965, 0.2307, 0.5757], ["O", 0.7201, 0.4813, 0.8182], ["Sc", 0.9782, 0.3452, 0.9117], ["O", 0.9479, 0.7821, 0.9475], ["O", 0.6438, 0.9214, 0.9317], ["O", 0.3521, 0.5983, 0.592], ["O", 0.2171, 0.915, 0.8195]]}, "structure_after_r2scan": {"lattice_angstrom": [[11.229, 0.0, 0.0], [0.0, 11.229, 0.0], [0.0, 0.0, 31.873]], "sites_fractional": [["Ge", 0.0329, 0.0135, 0.4439], ["Ge", 0.2305, 0.2417, 0.4289], ["Ge", 0.0087, 0.5087, 0.4411], ["Ge", 0.2361, 0.7049, 0.4487], ["Ge", 0.5119, 0.0113, 0.4364], ["Ge", 0.7201, 0.2236, 0.4449], ["Ge", 0.5323, 0.5071, 0.4425], ["Ge", 0.7356, 0.744, 0.4566], ["Ge", 0.3771, 0.1237, 0.391], ["Ge", 0.3765, 0.6108, 0.3994], ["Ge", 0.8718, 0.114, 0.4018], ["Ge", 0.8632, 0.6341, 0.3993], ["Si", 0.1161, 0.3822, 0.3906], ["Si", 0.1374, 0.8657, 0.4015], ["Si", 0.6344, 0.3707, 0.3963], ["Si", 0.6358, 0.8683, 0.397], ["Si", 0.2478, 0.9928, 0.3538], ["Si", 0.2497, 0.4995, 0.3523], ["Si", 0.7485, 0.9966, 0.3541], ["Si", 0.7536, 0.5004, 0.3542], ["Ge", 0.9914, 0.2457, 0.354], ["Ge", 0.0024, 0.7503, 0.3559], ["Ge", 0.5044, 0.2551, 0.3519], ["Ge", 0.4998, 0.7499, 0.3556], ["Ge", 0.1264, 0.1236, 0.3083], ["Ge", 0.3736, 0.3764, 0.3083], ["Ge", 0.1264, 0.6236, 0.3083], ["Ge", 0.3736, 0.8764, 0.3083], ["Ge", 0.6264, 0.1236, 0.3083], ["Ge", 0.8736, 0.3764, 0.3083], ["Ge", 0.6264, 0.6236, 0.3083], ["Ge", 0.8736, 0.8764, 0.3083], ["Ge", 0.0014, 0.9986, 0.2632], ["Ge", 0.2486, 0.2514, 0.2632], ["Ge", 0.0014, 0.4986, 0.2632], ["Ge", 0.2486, 0.7514, 0.2632], ["Ge", 0.5014, 0.9986, 0.2632], ["Ge", 0.7486, 0.2514, 0.2632], ["Ge", 0.5014, 0.4986, 0.2632], ["Ge", 0.7486, 0.7514, 0.2632], ["Ge", 0.3736, 0.1236, 0.2192], ["Ge", 0.3736, 0.6236, 0.2192], ["Ge", 0.8736, 0.1236, 0.2192], ["Ge", 0.8736, 0.6236, 0.2192], ["Si", 0.1264, 0.3764, 0.2192], ["Si", 0.1264, 0.8764, 0.2192], ["Si", 0.6264, 0.3764, 0.2192], ["Si", 0.6264, 0.8764, 0.2192], ["Si", 0.2486, 0.9986, 0.1762], ["Si", 0.2486, 0.4986, 0.1762], ["Si", 0.7486, 0.9986, 0.1762], ["Si", 0.7486, 0.4986, 0.1762], ["Ge", 0.0014, 0.2514, 0.1761], ["Ge", 0.0014, 0.7514, 0.1761], ["Ge", 0.5014, 0.2514, 0.1761], ["Ge", 0.5014, 0.7514, 0.1761], ["Ge", 0.1264, 0.1236, 0.1321], ["Ge", 0.3736, 0.3764, 0.1321], ["Ge", 0.1264, 0.6236, 0.1321], ["Ge", 0.3736, 0.8764, 0.1321], ["Ge", 0.6264, 0.1236, 0.1321], ["Ge", 0.8736, 0.3764, 0.1321], ["Ge", 0.6264, 0.6236, 0.1321], ["Ge", 0.8736, 0.8764, 0.1321], ["Ge", 0.9998, 0.0022, 0.0852], ["Ge", 0.2516, 0.2482, 0.0846], ["Ge", 0.9966, 0.5041, 0.0876], ["Ge", 0.2402, 0.7563, 0.0897], ["Ge", 0.5041, 0.0022, 0.0837], ["Ge", 0.7512, 0.2488, 0.0888], ["Ge", 0.5022, 0.4961, 0.0864], ["Ge", 0.7462, 0.7561, 0.083], ["Ge", 0.3702, 0.1148, 0.0359], ["Ge", 0.3617, 0.6256, 0.049], ["Ge", 0.8484, 0.107, 0.0418], ["Ge", 0.8647, 0.6183, 0.0396], ["Si", 0.125, 0.3831, 0.045], ["Si", 0.1215, 0.8691, 0.0404], ["Si", 0.6319, 0.3691, 0.0427], ["Si", 0.6357, 0.8927, 0.0345], ["Si", 0.262, 0.9614, 0.9951], ["Si", 0.2252, 0.5277, 0.0039], ["Si", 0.6965, 0.9907, 0.9666], ["Si", 0.7606, 0.4748, 0.9955], ["Ge", 0.9648, 0.2731, 0.0127], ["Ge", 0.0049, 0.7231, 0.9933], ["Ge", 0.5307, 0.2253, 0.9967], ["Ge", 0.4738, 0.7708, 0.0092], ["O", 0.5467, 0.6009, 0.7127], ["O", 0.4593, 0.0887, 0.8792], ["O", 0.6784, 0.1196, 0.7808], ["Sc", 0.711, 0.5488, 0.8816], ["Sc", 0.8817, 0.3633, 0.5356], ["O", 0.3996, 0.2368, 0.5397], ["O", 0.2148, 0.7381, 0.7579], ["O", 0.1344, 0.619, 0.6369], ["O", 0.5961, 0.169, 0.5761], ["Sc", 0.4624, 0.4311, 0.7156], ["O", 0.2749, 0.4273, 0.5459], ["O", 0.7424, 0.2856, 0.4953], ["O", 0.0763, 0.8651, 0.6992], ["O", 0.5216, 0.6885, 0.9648], ["O", 0.488, 0.8667, 0.7242], ["O", 0.1554, 0.3825, 0.6216], ["O", 0.9591, 0.1001, 0.797], ["Sc", 0.6324, 0.0403, 0.8669], ["Sc", 0.0645, 0.0552, 0.8438], ["O", 0.1101, 0.5, 0.7233], ["Sc", 0.0171, 0.0595, 0.9386], ["Sc", 0.1388, 0.5093, 0.5801], ["O", 0.4534, 0.0285, 0.6405], ["O", 0.0447, 0.6243, 0.8166], ["O", 0.9421, 0.6681, 0.6931], ["O", 0.1454, 0.6813, 0.8941], ["Sc", 0.9046, 0.6067, 0.6325], ["O", 0.7854, 0.9582, 0.8484], ["Si", 0.8144, 0.9021, 0.5993], ["Sc", 0.9287, 0.469, 0.7228], ["Sc", 0.4501, 0.5056, 0.8416], ["Sc", 0.1802, 0.3056, 0.8594], ["O", 0.765, 0.2512, 0.6497], ["Sc", 0.8935, 0.8474, 0.695], ["O", 0.0312, 0.197, 0.8845], ["Sc", 0.6358, 0.3027, 0.8068], ["Sc", 0.7344, 0.2026, 0.7135], ["O", 0.6531, 0.2158, 0.864], ["O", 0.3272, 0.3767, 0.8832], ["Si", 0.2741, 0.2933, 0.5229], ["O", 0.5186, 0.7103, 0.5479], ["O", 0.936, 0.8562, 0.7674], ["O", 0.0168, 0.9856, 0.4973], ["Sc", 0.1922, 0.3685, 0.687], ["Sc", 0.2724, 0.199, 0.7747], ["Sc", 0.4174, 0.0888, 0.5821], ["O", 0.9027, 0.9989, 0.5783], ["Sc", 0.583, 0.3056, 0.5352], ["O", 0.8384, 0.9938, 0.9516], ["O", 0.3537, 0.5253, 0.7531], ["O", 0.5793, 0.0993, 0.7053], ["O", 0.4956, 0.93, 0.5618], ["Sc", 0.9934, 0.5989, 0.8789], ["O", 0.4948, 0.6794, 0.7973], ["O", 0.7248, 0.5686, 0.6351], ["Sc", 0.6387, 0.6876, 0.6684], ["Sc", 0.3591, 0.8734, 0.5238], ["O", 0.0578, 0.2563, 0.6839], ["O", 0.1783, 0.0128, 0.9585], ["O", 0.3086, 0.7069, 0.6786], ["Sc", 0.0815, 0.0626, 0.5475], ["Si", 0.576, 0.8157, 0.5757], ["O", 0.3926, 0.0704, 0.7833], ["O", 0.0917, 0.4371, 0.8959], ["O", 0.7331, 0.3583, 0.5703], ["O", 0.7185, 0.8362, 0.5675], ["O", 0.7069, 0.7535, 0.7917], ["O", 0.9608, 0.4329, 0.4854], ["O", 0.9643, 0.4898, 0.5806], ["Sc", 0.4976, 0.5036, 0.9466], ["Sc", 0.3511, 0.0012, 0.8415], ["O", 0.1545, 0.0888, 0.7492], ["O", 0.6348, 0.122, 0.9712], ["O", 0.8507, 0.7003, 0.8627], ["O", 0.6212, 0.631, 0.4552], ["O", 0.87, 0.302, 0.7394], ["Sc", 0.1224, 0.6957, 0.7001], ["O", 0.5604, 0.4491, 0.8911], ["O", 0.329, 0.4832, 0.6633], ["O", 0.0179, 0.2245, 0.963], ["Sc", 0.4866, 0.2701, 0.887], ["O", 0.4701, 0.3287, 0.8214], ["O", 0.1306, 0.1364, 0.4486], ["O", 0.8545, 0.0596, 0.7197], ["O", 0.5482, 0.9129, 0.8202], ["O", 0.254, 0.9919, 0.5535], ["O", 0.1567, 0.2213, 0.5361], ["O", 0.8804, 0.7999, 0.6276], ["Sc", 0.8218, 0.001, 0.7876], ["O", 0.2802, 0.5746, 0.8358], ["O", 0.6158, 0.3794, 0.7458], ["Si", 0.589, 0.7711, 0.8205], ["Sc", 0.8522, 0.8593, 0.8994], ["Sc", 0.1941, 0.526, 0.7827], ["Sc", 0.6559, 0.568, 0.7667], ["Sc", 0.5831, 0.9432, 0.6688], ["O", 0.5158, 0.4382, 0.5785], ["O", 0.4122, 0.6096, 0.9014], ["O", 0.1221, 0.6121, 0.983], ["O", 0.8703, 0.3838, 0.9807], ["O", 0.1153, 0.6106, 0.462], ["O", 0.42, 0.9454, 0.4735], ["O", 0.5167, 0.3419, 0.6592], ["O", 0.3329, 0.2792, 0.7173], ["Sc", 0.2148, 0.7472, 0.843], ["Sc", 0.475, 0.7771, 0.9107], ["O", 0.8299, 0.5682, 0.7612], ["O", 0.6048, 0.7222, 0.8687], ["O", 0.2292, 0.1417, 0.8393], ["O", 0.3106, 0.4875, 0.9654], ["O", 0.5587, 0.7934, 0.6265], ["Sc", 0.5365, 0.0054, 0.7607], ["Sc", 0.9911, 0.1667, 0.7356], ["O", 0.2858, 0.3181, 0.4729], ["O", 0.911, 0.4506, 0.6621], ["O", 0.3365, 0.2155, 0.6231], ["O", 0.3679, 0.8688, 0.9782], ["O", 0.6897, 0.5205, 0.9545], ["O", 0.5029, 0.4533, 0.4941], ["Sc", 0.7676, 0.1506, 0.5961], ["Sc", 0.1207, 0.9088, 0.7583], ["Sc", 0.4292, 0.5624, 0.5396], ["O", 0.6003, 0.1264, 0.4607], ["O", 0.3536, 0.8377, 0.8695], ["Sc", 0.8861, 0.705, 0.7981], ["O", 0.4909, 0.3108, 0.9522], ["O", 0.0027, 0.9502, 0.8897], ["O", 0.7169, 0.8212, 0.6957], ["O", 0.3017, 0.7125, 0.4997], ["Sc", 0.9813, 0.3198, 0.6294], ["O", 0.8616, 0.4643, 0.8877], ["Sc", 0.2485, 0.5366, 0.9056], ["Sc", 0.4367, 0.1798, 0.673], ["Sc", 0.6629, 0.4003, 0.6247], ["O", 0.7308, 0.9903, 0.6293], ["Sc", 0.3987, 0.7085, 0.7381], ["O", 0.1786, 0.3484, 0.7977], ["Sc", 0.3699, 0.3779, 0.6088], ["Si", 0.2822, 0.6108, 0.6428], ["O", 0.9325, 0.2311, 0.5761], ["O", 0.6537, 0.4915, 0.8225], ["Sc", 0.9562, 0.3374, 0.916], ["O", 0.937, 0.742, 0.9435], ["O", 0.6384, 0.9242, 0.9243], ["O", 0.3213, 0.5987, 0.5942], ["O", 0.171, 0.9158, 0.8204]]}, "definitions": "The barrier for holes is the channel's valence edge less the insulator's, and that for electrons is the insulator's conduction edge less the channel's. By our own rule, the glass's valence edge passes over one filled level for every 20 anions, which in oxides usually puts it 0.2 to 0.7 eV under the highest, and with nitrogen can put it further. Its conduction edge passes over up to as many empty levels that are spread over fewer than ten atoms.", "run_times": ["r²SCAN and HSE06 on the channel's crystal in our DFT code (8 atoms): 227 s on 16 vCPUs (AMD EPYC).", "melt, quench and vibrations of the glass with PET-MAD, 6 runs (107 atoms): 1,843 to 2,151 s each on 4 vCPUs (AMD EPYC).", "r²SCAN relaxation of the glass in our DFT code, 6 runs (107 atoms): 164 to 900 s each on 16 vCPUs (AMD EPYC, Intel Xeon).", "levels of the glass in our DFT code, once with HSE06 and twice with dielectric-dependent PBE0, 6 runs (107 atoms): 231 to 603 s each on 16 vCPUs (AMD EPYC, Intel Xeon).", "melt and quench of the insulator on the channel with PET-MAD, 10 runs (234 atoms): 525 to 1,523 s each on 16 vCPUs (AMD EPYC, Intel Xeon).", "r²SCAN relaxation of the stack in our DFT code, 10 runs (234 atoms): 217 to 832 s each on 16 vCPUs (AMD EPYC, Intel Xeon)."]}